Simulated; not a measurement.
{"formula": "LuNbO4", "space_group": "I4_1/a", "property": "band gap under pressure", "method": {"name": "r²SCAN, from cells of slightly less and more volume with the shape and atoms relaxed, at 0 K", "program": "dft", "known_error": "In our tests of r²SCAN on nine mostly stiff crystals without moments, the gap's dE/d ln V was on average 1.0 eV from the measured one and its dE/dP 7 meV per GPa, though a soft crystal's error per GPa can be many times that."}, "notes": ["The remaining notes are on the crystal's structure and ground state.", "In a wide-gap oxide of Ti, V, Nb, Ta, Mo or W, the gap in r²SCAN is typically 0 to 15% below the measured edge of absorption, by our tests."], "caution": "Some of these results are doubtful; see the notes after them.", "structure": {"origin_choice": 2, "cell": {"a": 5.134, "c": 10.816}, "sites": [["Lu", "4a", 0, 0.25, 0.125], ["Nb", "4b", 0, 0.25, 0.625], ["O", "16f", 0.1828, 0.0024, 0.2845]], "relaxed_in": "r²SCAN", "starting_structure": "a guess, made by putting other elements into another crystal's structure, and relaxing or resizing it with learned potentials"}, "values": {"gap_slope_with_pressure_meV_per_GPa": 1.9, "gap_slope_with_log_volume_eV": -0.28, "least_direct_gap_slope_with_log_volume_eV": -0.68, "hydrostatic_bulk_modulus_GPa": 150}, "ground_state": {"method": "r²SCAN", "program": "dft", "energy_above_hull_meV_per_atom": 0, "band_gap_eV": 4.22, "magnetic_order": "none"}, "notes_on_the_results": {"notes": ["With 2% less and more volume (steps of 0.02 in ln V), and the shape and atoms relaxed, the pressure changes by +3.13 and −2.87 GPa, which is a bulk modulus of 150 GPa. Each 1% of volume changes a by 0.27% and c by 0.46%.", "The r²SCAN gap changes by +5 meV when squeezed and by −6 meV when stretched, so dE/d ln V is −0.28 eV and dE/dP is 1.9 meV per GPa.", "The least direct gap changes by +13 meV when squeezed and by −14 meV when stretched, so its dE/d ln V is −0.68 eV and its dE/dP is 4.5 meV per GPa.", "In this method a strain lowers the structure's energy, so it is mechanically unstable, and these results are for it with its symmetry kept.", "A slope of under 1 eV in the volume is within the method's error, so even its sign is unsure."]}, "run_times": {"this_property": ["r²SCAN relaxation in a fixed cell, 5 runs (12 atoms, 256 k-points): from 6 s (2 steps) to 12 s (4 steps) on 16 vCPUs (AMD EPYC), summing to 42 s.", "r²SCAN single point with band energies, 3 runs (12 atoms, 75 k-points, bands at 24 k-points): 6 to 8 s each on 4 vCPUs (AMD EPYC), summing to 21 s.", "Together these used 13 vCPU-minutes."]}}